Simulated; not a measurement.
{"formula": "UCo2Ge2", "space_group": "I4/mmm", "property": "plasma frequency and Fermi velocity", "method": {"name": "r²SCAN", "program": "The DFT code and BoltzTraP2 26.3.1", "known_error": "In our tests on 28 metals, its plasma frequencies missed the measured ones by 13% in the median and were mostly too high, most of all in the magnets Fe and FeSn, at 1.7 and 2.6 times the measured."}, "notes": ["BoltzTraP2 interpolated the bands from 264 irreducible k-points. The sums over the Fermi surface are at 300 K, without spin–orbit coupling. The plasma frequency is Drude's, unscreened. All electrons are taken to have one mean free path λ, which isn't calculated. Correlations that make electrons heavier are left out.", "In reality an actinide's 5f bands are much changed by spin–orbit coupling and by correlation, which are left out, so these figures are only a rough guide wherever those bands reach the Fermi level.", "These are the figures of the magnetic order that is given, and can change much with that order.", "The remaining notes are on the crystal's structure and ground state.", "A partly filled 5f shell has several states in r²SCAN, and a calculation can end in one that is up to 0.1 eV per atom above the lowest, with another gap and another ranking of the magnetic orders. In our tests, r²SCAN's volumes for metals with moments on uranium ran from 4% too small to 7% too large.", "DFT can miss strong correlation in the 5f bands of uranium, so the real states at the Fermi level may be quite different.", "r²SCAN can give a metal moments that are too large, or that the real one lacks, and can choose the wrong order."], "caution": "The crystal's structure or ground state is in some doubt; see the notes after the results.", "values": {"plasma_frequency_eV": 3.97, "rms_fermi_velocity_1e5_m_per_s": 4.58, "resistivity_times_mean_free_path_1e-16_ohm_m2": 17.1, "lowest_plasma_frequency_eV": 3.69, "highest_plasma_frequency_eV": 4.49, "resistivity_times_mean_free_path_along_best_axis_1e-16_ohm_m2": 15.1, "resistivity_times_mean_free_path_along_worst_axis_1e-16_ohm_m2": 18.4, "spin_polarisation_of_current_percent": -78}, "structure": {"cell": {"a": 4.116, "c": 9.454}, "sites": [["U", "2a", 0, 0, 0], ["Co", "4d", 0, 0.5, 0.25], ["Ge", "4e", 0, 0, 0.3677]], "relaxed_in": "r²SCAN", "starting_structure": "a measured one from the Crystallography Open Database"}, "ground_state": {"method": "r²SCAN", "program": "dft", "energy_above_hull_meV_per_atom": 0, "magnetic_order": "ferrimagnetic"}, "notes_on_the_results": {"notes": ["The plasma frequency is 3.69 eV in the ab plane and 4.49 along c, with a root mean square of 3.97.", "The resistivity times λ is 18.4 × 10⁻¹⁶ Ω m² in the ab plane and 15.1 along c, with a harmonic mean of 17.1.", "The mean plasma frequency is 1.31 eV for the majority spin and 3.75 eV for the minority spin, which add in squares. In these sums the two spins have 0.25 and 0.22 states per eV and atom, with root-mean-square velocities of 2.07 and 6.32 × 10⁵ m/s. With one relaxation time, the current's spin polarisation is 78%, in favour of the minority spin.", "The remaining notes are on the crystal's structure and ground state.", "The ground state's moments on uranium are the spins alone, without the orbital moments that spin–orbit coupling brings. The real moments on uranium, and their order, may be quite different, and in many such metals they vanish."]}, "run_times": {"this_property": ["r²SCAN single point with band energies (5 atoms, 1,152 k-points, bands at 100 k-points, spin-polarised): 46 s on 4 vCPUs (AMD EPYC).", "r²SCAN single point with band energies, 2 runs (5 atoms, 1,152 k-points, spin-polarised): 18 s (bands at 264 k-points) and 22 s (bands at 320 k-points) on 16 vCPUs (AMD EPYC).", "BoltzTraP2, band interpolation and Boltzmann transport, 2 runs (5 atoms, 8 bands): 10 s (264 irreducible k-points) and 11 s (100 irreducible k-points) on 4 vCPUs (AMD EPYC).", "Together these used 15 vCPU-minutes."]}}